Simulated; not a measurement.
{"formula": "Ta7S12", "space_group": "C2/m", "property": "altermagnetism and spin splitting", "method": {"name": "r²SCAN+rVV10", "program": "dft", "known_error": "Its classing of a given order agreed with a second analysis for all 137 antiferromagnets in our tests, so it is as sure as the calculated order and structure."}, "notes": ["The values leave out spin–orbit coupling.", "The remaining notes are on the crystal's structure and ground state.", "The magnetic orders were compared without spin–orbit coupling, which is strong on Ta, and can change which is lowest.", "r²SCAN+rVV10 can give a metal moments that are too large, or that the real one lacks, and can choose the wrong order."], "caution": "The crystal's structure or ground state is in some doubt; see the notes after the results.", "structure": {"cell": {"a": 5.731, "b": 9.923, "c": 12.541, "beta": 98.79}, "sites": [["Ta", "2a", 0, 0, 0], ["Ta", "4i", 0.0849, 0, 0.254], ["Ta", "8j", 0.0842, 0.3333, 0.252], ["S", "4i", 0.2085, 0, 0.6225], ["S", "4i", 0.2928, 0, 0.8767], ["S", "8j", 0.2082, 0.167, 0.1233], ["S", "8j", 0.2063, 0.3326, 0.6226]], "relaxed_in": "r²SCAN+rVV10", "starting_structure": "a calculated one from the Materials Project"}, "values": {"is_altermagnet": false, "largest_spin_moment_within_a_sphere_μB": 0.44}, "ground_state": {"method": "r²SCAN+rVV10", "program": "dft", "energy_above_hull_meV_per_atom": 17, "magnetic_order": "antiferromagnetic", "kind_of_order_is_decided_in_this_method": false}, "notes_on_the_results": {"notes": ["In the calculated order, spins are parallel out to 11.46 Å, and opposed in all of the Ta1–Ta1 pairs at 12.54 Å and in all at 12.97 Å. An element's sites are numbered as they come in the structure. The real crystal's pattern can be another.", "It isn't an altermagnet, since a translation takes one spin's atoms to the other's, which makes the two spins' bands the same at every k-point. None of the orders that were searched is one.", "The remaining notes are on the crystal's structure and ground state.", "The magnetic order is undecided, since the lowest states are too close to rank with confidence."]}}